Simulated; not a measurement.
{"formula": "Cs2UO2(P2O7)", "space_group": "Pmmn", "property": "point defect", "of": {"defect": "interstitial H"}, "method": {"name": "DD-RSH-CAM supercell at one k-point, with the atoms held where r²SCAN left them after a search in PBEsol, and corrected for its size", "program": "VASP 6.6.1, with our DFT code for the band gap and the permittivities, and pydefect 0.10.1 for the correction"}, "notes": ["Charges from +1 to −1 were calculated, in a supercell of 112 atoms whose images lie 12.4 Å apart. There, at one mean-value k-point, away from Γ, VASP relaxed twelve defect structures with PBEsol, and then, with r²SCAN, the best at each charge that the defect held. A relaxation stops, often at its first step in the second functional, once it is predicted to gain under 4 meV more in the first or 8 meV in the second, and that gain is counted. One that runs out of steps may have up to 50 meV left. The size correction (after Kumagai and Oba) uses a static permittivity of 5.4 to 9.0 by axis.", "Only its likeliest places were calculated, so a lower one may have been missed. Only the nearest neighbours are listed, so longer bonds may be left out.", "The remaining notes are on the crystal's structure and ground state.", "Where empty 5f levels set the gap, that in r²SCAN can be far narrower than a hybrid functional's, and we haven't tested it against measurement.", "With spin–orbit coupling a gap in r²SCAN is usually too narrow, so it needn't be nearer the real one than the gap without."], "caution": "Some of these results are doubtful; see the notes after them.", "structure": {"origin_choice": 2, "cell": {"a": 12.691, "b": 12.835, "c": 6.192}, "sites": [["Cs", "4e", 0.25, 0.0737, 0.4832], ["Cs", "4f", 0.5719, 0.25, 0.4926], ["U", "4c", 0, 0, 0], ["P", "4e", 0.25, 0.6328, 0.9938], ["P", "4f", 0.1313, 0.25, 0.9879], ["O", "2a", 0.25, 0.25, 0.0862], ["O", "2b", 0.25, 0.75, 0.0909], ["O", "4e", 0.25, 0.6331, 0.754], ["O", "4f", 0.1325, 0.25, 0.7483], ["O", "8g", 0.0453, 0.0118, 0.7274], ["O", "8g", 0.0811, 0.1535, 0.0942], ["O", "8g", 0.1515, 0.5849, 0.1004]], "relaxed_in": "r²SCAN", "starting_structure": "a calculated one from the Materials Project"}, "values": {"host_band_gap_eV": 7.73, "stable_charges": [1, 0, -1], "transition_levels": [{"charges": "+1/0", "above_valence_band_eV": 4.44, "below_conduction_band_eV": 3.29}, {"charges": "0/-1", "above_valence_band_eV": 7.71, "below_conduction_band_eV": 0.03}]}, "ground_state": {"method": "r²SCAN", "program": "our DFT code", "energy_above_hull_meV_per_atom": 0, "magnetic_order": "none"}, "notes_on_the_results": {"notes": ["VASP then ran DD-RSH-CAM on three of the defect's structures and on the perfect cell, with the atoms held. Those are the states that were stable in r²SCAN or might become so, and the hybrid hasn't tested any other charge. The valence-band top is the perfect cell's highest level, moved by r²SCAN's step from its k-point to the true top, and the gap of 7.7 eV is DD-RSH-CAM's by our DFT code. These values leave out spin–orbit coupling, which narrows the ground state's gap by 0.21 eV. DD-RSH-CAM's share of exact exchange falls from 100% at short range to 36% at long range, which is the inverse of the crystal's electronic permittivity, and is half way between at 0.4 Å. Where a band edge is made of f levels, DD-RSH-CAM's gap can be far too wide. In our tests of CeO₂ and ThO₂, whose f shells are empty, it is 5.0 and 7.3 eV, where HSE06 gives 3.6 and 6.1.", "As the Fermi level rises through the gap, the defect's charge goes from +1 to 0, then −1. (+1/0) lies 4.44 eV above the valence-band top and 3.29 eV below the conduction-band bottom. (0/−1) lies 7.71 eV above the valence-band top and 0.03 eV below the conduction-band bottom.", "Counting from the valence-band top, the study from r²SCAN's energies, in HSE06's gap of 4.4 eV, has (+1/0) at 2.95 eV. That puts (+1/0) 1.40 eV below HSE06's conduction-band bottom.", "At a charge of +1, it has 1 O at 1.04 Å. At a charge of 0, with one unpaired electron and 89% of the atoms' spin on one U, it has 1 O at 1.04 Å. At a charge of −1, it has 1 U at 2.03 Å and 2 O at 2.31 Å.", "At a charge of 0, DD-RSH-CAM leaves a force of 2.8 eV/Å, net of any in the perfect cell, on an atom, so that state might gain up to some tenths of an eV by relaxing.", "Much of the conduction-band bottom lies on U, whose 5f levels r²SCAN misplaces, so the defect's levels are less sure than usual.", "The level (0/−1) lies so near the conduction-band bottom that the charge −1 may not be stable. In the study in r²SCAN, the last electron at a charge of −1 is bound hardly more deeply, if at all, than one that traps itself in the perfect crystal, which gains 0.92 eV with its self-interaction avoided. So it may belong or pass to the host, and that charge may not be stable.", "The remaining notes are on the crystal's structure and ground state.", "The ground state's band edges weren't searched for again with spin–orbit coupling, so its gap with that may be too wide."], "on_the_method": {"known_error": "This sort of defect wasn't checked systematically, but donors' levels deeper than 0.1 eV were 0.4 eV from measured ones on average, and anion vacancies' 0.2 eV."}}, "run_times": {"this_property": ["Our DFT code, r²SCAN DFPT permittivity and Born charges with their ground state (56 atoms, 24 k-points, 96-point k-mesh for the field's response in a reduced basis): 27 min on 16 vCPUs (Intel Xeon).", "Our DFT code, RPA@r²SCAN dielectric matrix at one q-point with its ground state (56 atoms, 2 k-points, 4,208 empty bands, 100 eV screening cutoff): 16 min on 16 vCPUs (Intel Xeon).", "Our DFT code, DD-RSH-CAM single point (56 atoms, 6 k-points): 5.7 min on 32 vCPUs (Intel Xeon).", "Our DFT code, DD-RSH-CAM's screened stand-in single point with band energies (56 atoms, 6 k-points, bands at 1 k-point): 6.0 min on 32 vCPUs (Intel Xeon).", "Our DFT code, r²SCAN single point (56 atoms, 12 k-points): 32 s on 4 vCPUs (AMD EPYC).", "Our DFT code, HSE06 single point with band energies (56 atoms, 6 k-points, bands at 1 k-point): 3.2 min on 32 vCPUs (AMD EPYC).", "Our DFT code, r²SCAN single point with band energies (56 atoms, 45 k-points, bands at 4 k-points): 20 s on 16 vCPUs (AMD EPYC).", "Our DFT code, r²SCAN DFPT Γ-point phonons, permittivity and Born charges with their ground state (56 atoms, 24 k-points, 96-point k-mesh for the field's response in a reduced basis): 73 min on 32 vCPUs (AMD EPYC).", "pydefect, finite-size charge corrections, 14 runs: 2 to 5 s each on 4 vCPUs, summing to 43 s.", "Its runs, timed or not, include those on the perfect crystal, and the semilocal search for the defect's structures."]}}